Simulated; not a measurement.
{"formula": "Cs2AgSbCl6", "space_group": "Fm-3m", "property": "relaxed structure and ground state", "method": {"name": "vdW-DF2", "program": "VASP 6.6.1", "in_general": "The crystal is relaxed with density functional theory in VASP, a plane-wave PAW code, using vdW-DF2, a nonlocal van der Waals functional, with spin. DFT starts from a learned potential's guess (PET-MAD or PET-OMat) where that lies near the starting structure, and from the starting structure too where the guess goes far. A few collinear magnetic orders are tried wherever a moment survives, and the relaxation keeps the starting symmetry unless such an order lowers it. All this is at 0 K, for perfectly ordered crystals, without zero-point energy, spin–orbit coupling or a Hubbard U. VASP gives the energies, forces and stresses, and our own optimiser moves the atoms and the cell, with the stress corrected for the finite cutoff."}, "values": {"volume_Å3_per_atom": 33.34, "density_g_per_cm3": 3.53, "formation_energy_eV_per_atom": -1.562, "band_gap_eV": 1.51, "least_direct_gap_eV": 2.4, "magnetic_order": "none"}, "structure": {"cell": {"a": 11.007}, "sites": [["Cs", "8c", 0.25, 0.25, 0.25], ["Ag", "4a", 0, 0, 0], ["Sb", "4b", 0.5, 0.5, 0.5], ["Cl", "24e", 0.2528, 0, 0]], "relaxed_in": "vdW-DF2", "starting_structure": "a measured one from the Crystallography Open Database", "before_relaxation": {"space_group": "Fm-3m", "cell": {"a": 10.664}, "sites": [["Cs", "8c", 0.25, 0.25, 0.25], ["Ag", "4a", 0, 0, 0], ["Sb", "4b", 0.5, 0.5, 0.5], ["Cl", "24e", 0.2537, 0, 0]]}}, "measured": ["Measured at 213 K: a = 10.664 Å (Tran et al., Materials Horizons, 2017; COD 1546185). The relaxed volume is 10.0% larger. In the measured cell, the relaxed fractional coordinates put every atom within 0.01 Å of its measured place."], "notes_on_the_results": {"notes": ["Relaxed Cs₂AgSbCl₆: space group Fm-3m, 10 atoms in the primitive cell, 33.34 Å³ per atom, 3.53 g/cm³", "Neighbours: Cs has 12 Cl at 3.89 Å [CsCl₁₂ cuboctahedron]. Ag has 6 Cl at 2.78 Å [AgCl₆ octahedron]. Sb has 6 Cl at 2.72 Å [SbCl₆ octahedron]. Cl has 1 Sb at 2.72 Å, 1 Ag at 2.78 Å (Sb–Cl–Ag 180°) and 4 Cs at 3.89 Å.", "Formation energy: −1.562 eV per atom, from bcc Cs (space group Im-3m), fcc Ag (space group Fm-3m), rhombohedral Sb (space group R-3m) and Cl₂ molecules.", "Magnetism: no moments survive from a start with parallel spins.", "Band gap (vdW-DF2): 1.51 eV, indirect, from X to L. The least direct gap is 2.40 eV, at a point near k = (0.75, 0.5, 0.25). Here k is in the reciprocal axes of the conventional cell."]}, "run_times": {"this_calculation": ["VASP, vdW-DF2 single point, 2 runs (10 atoms): 45 s (16 k-points, spin-polarised, light settings) and 70 s (4×4×4 k-mesh) on 16 vCPUs.", "The learned potential PET-OMat, finite-difference Hessian to precondition DFT's relaxation (10 atoms): 8 s on 4 vCPUs (Intel Xeon).", "VASP, vdW-DF2 relaxation (10 atoms, 16 k-points, 4 steps): 2.4 min on 16 vCPUs (AMD EPYC).", "VASP, vdW-DF2 single point with band energies (10 atoms, 3×3×3 k-mesh, bands at 49 k-points): 2.4 min on 16 vCPUs (AMD EPYC).", "Together these used 1.8 vCPU-hours."]}}